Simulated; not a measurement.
{"formula": "CaGa2SiO6", "space_group": "C2/c", "property": "band gap", "method": {"name": "HSE06, without phonons or spin–orbit coupling, but for the values that name the coupling", "program": "dft"}, "notes": ["Coordinates of k are in the reciprocal axes of the conventional cell."], "structure": {"cell": {"a": 10.602, "b": 8.864, "c": 6.085, "beta": 117.8}, "sites": [["Ca", "4e", 0, 0.1877, 0.25], ["Ga", "8f", 0.1972, 0.4415, 0.1683], ["Si", "4e", 0, 0.8196, 0.25], ["O", "8f", 0.0968, 0.2723, 0.0009], ["O", "8f", 0.1048, 0.077, 0.6838], ["O", "8f", 0.1604, 0.4145, 0.4331]], "relaxed_in": "r²SCAN", "starting_structure": "a calculated one from the Alexandria database"}, "values": {"band_gap_eV": 4.95, "gap_type": "indirect", "valence_top_at": "zone-boundary point k = (1, 0, 0)", "conduction_bottom_at": "Γ", "least_direct_gap_eV": 5.13, "least_direct_gap_at": "Γ", "band_gap_with_spin_orbit_eV": 4.95}, "ground_state": {"method": "r²SCAN", "program": "dft", "energy_above_hull_meV_per_atom": 73, "band_gap_eV": 3.77, "magnetic_order": "none"}, "notes_on_the_results": {"notes": ["Spin–orbit coupling doesn't change the gap in r²SCAN on this structure, and so is taken not to change HSE06's."], "on_the_method": {"known_error": "In our tests on crystals other than halides to which it gave 4 to 6 eV, HSE06 missed 14 measured band gaps by 0.4 eV on average, nearly always too narrow, and 28 edges of absorption by as much, either way."}}, "run_times": {"this_property": ["HSE06 single point with band energies (20 atoms, 3×3×3 k-mesh, bands at 5 k-points): 24 s on 16 vCPUs (AMD EPYC).", "r²SCAN+SOC single point with band energies (20 atoms, 36 k-points, with a search for the band edges over many further k-points): 16 s on 16 vCPUs (AMD EPYC).", "Together these used 11 vCPU-minutes.", "Of these, the runs added for a study of the band edges with spin–orbit coupling (methods run: r²SCAN+SOC) used 4.3 vCPU-minutes.", "A calculation may also rest on runs that weren't added for it."]}}